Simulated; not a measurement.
{"formula": "Ti2V11", "space_group": "R-3m", "property": "Bader charges", "method": {"name": "r²SCAN, with Bader's analysis of the density", "program": "our DFT code", "known_error": "In our tests on over 100 crystals, our DFT code's and VASP's mean charges of an element differed by 0.01 e in the median, and by about 0.3 e at most, in perchlorates, where our DFT code's match a calculation with all the electrons."}, "notes": ["Sites are numbered by element in the order of the structure's list, and are given only where an element's atoms differ by 0.05 e or more.", "A Bader charge is not an oxidation state: in a salt it's usually smaller, and in an alloy it also counts how the atoms share the space.", "Our own script averages the atoms' charges, and gives any maximum of the density on a bond between two like atoms of a non-metal or metalloid to those atoms.", "Electrons between the atoms, as in an electride, count as an atom's unless the density has a maximum there.", "The remaining notes are on the crystal's structure and ground state.", "r²SCAN can give a metal moments that are too large, or that the real one lacks, and can choose the wrong order."], "values": {"mean_charges_e": {"Ti": 0.88, "V": -0.16}, "charges_of_unlike_sites_e": {"V1": -0.25, "V2": 0.55, "V3": -0.16, "V4": -0.38}, "mean_basin_volumes_Å3": {"Ti": 12.8, "V": 14.5}}, "structure": {"cell": {"a": 4.875, "c": 26.998}, "sites": [["Ti", "6c", 0, 0, 0.1669], ["V", "3a", 0, 0, 0], ["V", "6c", 0, 0, 0.351], ["V", "6c", 0, 0, 0.4554], ["V", "18h", 0.1642, 0.8358, 0.7402]], "relaxed_in": "r²SCAN", "starting_structure": "a calculated one from the Open Quantum Materials Database"}, "ground_state": {"method": "r²SCAN", "program": "our DFT code", "energy_above_hull_meV_per_atom": 94, "magnetic_order": "ferrimagnetic"}, "run_times": {"this_property": ["Our DFT code, r²SCAN single point with Bader charges (13 atoms, 500 k-points, spin-polarised): 31 s on 16 vCPUs (AMD EPYC)."]}}